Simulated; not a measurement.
{"formula": "LuCuGa2", "space_group": "Cmcm", "property": "plasma frequency and Fermi velocity", "method": {"name": "r²SCAN", "program": "The DFT code and BoltzTraP2 26.3.1", "known_error": "In our tests on 28 metals, its plasma frequencies missed the measured ones by 13% in the median and were mostly too high, most of all in the magnets Fe and FeSn, at 1.7 and 2.6 times the measured."}, "notes": ["BoltzTraP2 interpolated the bands from 1777 irreducible k-points. The sums over the Fermi surface are at 300 K, without spin–orbit coupling. The plasma frequency is Drude's, unscreened. All electrons are taken to have one mean free path λ, which isn't calculated. Correlations that make electrons heavier are left out."], "structure": {"cell": {"a": 4.192, "b": 9.896, "c": 6.47}, "sites": [["Lu", "4c", 0, 0.0842, 0.25], ["Cu", "4c", 0, 0.7953, 0.25], ["Ga", "8f", 0, 0.3717, 0.0518]], "relaxed_in": "r²SCAN", "starting_structure": "a calculated one from the Open Quantum Materials Database"}, "values": {"plasma_frequency_eV": 4.59, "rms_fermi_velocity_1e5_m_per_s": 6.09, "resistivity_times_mean_free_path_1e-16_ohm_m2": 15.6, "lowest_plasma_frequency_eV": 4.31, "highest_plasma_frequency_eV": 5.12, "resistivity_times_mean_free_path_along_best_axis_1e-16_ohm_m2": 12.4, "resistivity_times_mean_free_path_along_worst_axis_1e-16_ohm_m2": 18.2}, "ground_state": {"method": "r²SCAN", "program": "dft", "energy_above_hull_meV_per_atom": 5, "magnetic_order": "none"}, "notes_on_the_results": {"notes": ["The plasma frequency is 5.12 eV along b, 4.31 along c and 4.31 along a, with a root mean square of 4.59. On their own k-mesh, these sums have 0.36 states per eV and atom at the Fermi level.", "The resistivity times λ is 12.4 × 10⁻¹⁶ Ω m² along b, 17.5 along a and 18.2 along c, with a harmonic mean of 15.6."]}, "run_times": {"this_property": ["r²SCAN single point with band energies (8 atoms, 320 k-points, bands at 108 k-points): 28 s on 4 vCPUs (Intel Xeon).", "r²SCAN single point with band energies, 7 runs (8 atoms, 320 k-points): from 17 s (bands at 320 k-points) to 23 s (bands at 684 k-points) on 16 vCPUs (Intel Xeon), summing to 2.2 min.", "BoltzTraP2, band interpolation and Boltzmann transport, 4 runs (8 atoms, 5 bands): from 6 s (108 irreducible k-points) to 19 s (1,777 irreducible k-points) on 4 vCPUs (AMD EPYC), summing to 40 s.", "Together these used 41 vCPU-minutes."]}}